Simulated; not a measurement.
{"formula": "Ti2Co3Pt3", "space_group": "Pmmm", "property": "orbital make-up of the electronic states", "method": {"name": "r²SCAN, with Löwdin's projections of the states", "program": "our DFT code", "known_error": "In our tests on 61 crystals, our DFT code and VASP agreed within 0.05 eV on a centre and 1 point on a share nine times in ten, but another choice of orbitals often changes a share by 10 to 60% of itself, and typically moves a centre by 0.1 eV, or by 0.3 for an early metal's d and 0.7 for a metal's p."}, "notes": ["Our DFT code projects the states on free atoms' orbitals, made orthogonal by Löwdin's method, and our own script averages over energy, so counts and shares are approximate.", "A shell's centre is the mean energy of the middle 80% of its filled states, over all its element's atoms, and its marks are the means around their 10% and 90% points. Its count includes its share of the bonds, so a formally empty shell has one too.", "Energies are from the Fermi level, and states are counted down to −12 eV, or −17 for Ti 3d. A shell may have gaps between its marks, so its centre is a mean and needn't be a level. Weight in a distant band can pull a mark far out, and the centre too.", "Densities of states are of both spins, and are converged to about 5%, except beside narrow peaks and in dips. Those at the Fermi level are averaged over about 0.1 eV, so beside a steep edge they take in its tail.", "The rest of the states lies in shells that aren't named, such as most elements' outer s, or in no orbital, as between the atoms. Most metals' empty p shells aren't projected on, so their neighbours' counts and shares take in part of that weight.", "These states are calculated without spin–orbit coupling, which would split Pt 5d.", "The remaining notes are on the crystal's structure and ground state.", "r²SCAN puts the magnetic metals Cr, Fe and Co too low in energy beside many of their compounds, so one that has been made can seem unstable, most of all where that element is among its competing phases.", "r²SCAN can give a metal moments that are too large, or that the real one lacks, and can choose the wrong order."], "structure": {"cell": {"a": 3.746, "b": 3.781, "c": 7.573}, "sites": [["Ti", "2q", 0, 0, 0.2374], ["Co", "1b", 0.5, 0, 0], ["Co", "1e", 0, 0.5, 0], ["Co", "1g", 0, 0.5, 0.5], ["Pt", "1d", 0.5, 0, 0.5], ["Pt", "2t", 0.5, 0.5, 0.242]], "relaxed_in": "r²SCAN", "starting_structure": "a calculated one from the Alexandria database"}, "values": {"filled_shells": {"Ti 3d": {"electrons_per_atom": 2.9, "centre_eV": -2.82, "lower_mark_eV": -5.7, "upper_mark_eV": -0.7}, "Co 3d": {"electrons_per_atom": 7.8, "centre_eV": -2.16, "lower_mark_eV": -4.4, "upper_mark_eV": -0.7}, "Pt 5d": {"electrons_per_atom": 8.9, "centre_eV": -4.23, "lower_mark_eV": -6.0, "upper_mark_eV": -1.7}}, "states_at_the_fermi_level_per_eV_per_atom": 0.3, "mean_states_per_eV_per_atom_in_ranges_from_the_fermi_level": {"−1.5 to 0 eV": 1.07, "−0.3 to 0 eV": 0.41, "0 to 0.3 eV": 0.26, "0 to 1.5 eV": 0.97}, "shares_at_the_fermi_level_percent": {"Co 3d": 61, "Ti 3d": 15, "Pt 5d": 11, "the rest": 12}, "states_at_the_fermi_level_per_eV_per_atom_of_its_element": {"Ti 3d": 0.18, "Co 3d": 0.49, "Pt 5d": 0.087}}, "ground_state": {"method": "r²SCAN", "program": "our DFT code", "energy_above_hull_meV_per_atom": 6, "magnetic_order": "ferrimagnetic"}, "notes_on_the_results": {"notes": ["Within 1.5 eV of the Fermi level the density of states, per eV and atom and averaged over about 0.1 eV, is highest (1.88) at +1.35 eV. Within 1.5 eV of the Fermi level it is lowest (0.25) at +0.15 eV."]}, "run_times": {"this_property": ["Our DFT code, r²SCAN single point with density of states (8 atoms, 450 k-points, 2,754-point k-mesh for the density of states, spin-polarised): 60 s on 16 vCPUs (AMD EPYC)."]}}